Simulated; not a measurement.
{"formula": "RbMgScO3", "space_group": "Cmcm", "property": "spin–orbit splittings at the band edges", "method": {"name": "r²SCAN with spin–orbit coupling", "program": "dft", "known_error": "In our tests on 11 semiconductors with no atom heavier than tellurium, r²SCAN's split-off energies were typically 5% under the measured ones (in Carrier and Wei, arXiv:cond-mat/0403409), while its gaps are usually too narrow, and its spin splittings have had only one test against measurement (Sakano et al., arXiv:1205.3005)."}, "notes": ["The bands, and so the gap, were made self-consistent with spin–orbit coupling, with no atom moved.", "The crystal has an inversion, which with time reversal keeps every level twofold, so no band's spins are split.", "Coordinates of k are in the reciprocal axes of the conventional cell.", "The remaining notes are on the crystal's structure and ground state.", "The gap in r²SCAN is typically 20 to 30% too narrow, by our tests."], "structure": {"cell": {"a": 5.64, "b": 10.573, "c": 5.658}, "sites": [["Rb", "4c", 0, 0.2458, 0.25], ["Mg", "4c", 0, 0.9354, 0.25], ["Sc", "4c", 0, 0.5659, 0.25], ["O", "4c", 0, 0.748, 0.25], ["O", "8e", 0.2507, 0, 0]], "relaxed_in": "r²SCAN", "starting_structure": "a calculated one from the Alexandria database"}, "values": {"r²SCAN_gap_without_the_coupling_eV": 4.84, "r²SCAN_gap_with_the_coupling_eV": 4.83, "valence_top_at": "zone-boundary point k = (0, 1, 0)", "conduction_bottom_at": "Γ", "valence_spin_splitting_meV": 0, "valence_spin_splitting_coefficient_α_eV_Å": 0, "conduction_spin_splitting_meV": 0, "conduction_spin_splitting_coefficient_α_eV_Å": 0}, "ground_state": {"method": "r²SCAN", "program": "dft", "energy_above_hull_meV_per_atom": 33, "magnetic_order": "none"}, "notes_on_the_results": {"notes": ["Without the coupling, neither edge is a threefold level that lies clear of the other bands, so no split-off energy is given."]}, "run_times": {"this_property": ["r²SCAN+SOC single point with band energies (12 atoms, 72 k-points, with a search for the band edges over many further k-points): 11 s on 16 vCPUs (Intel Xeon)."]}}